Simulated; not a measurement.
{"film": "Ru", "face": "Ru(0001)", "precursor": "Ru(C6H6)(tmm)", "co_reactants": ["CH3CH2I", "H2"], "abbreviations": {"tmm": "trimethylenemethane, C4H6", "C6H6": "benzene, C6H6"}, "about": "A calculated cycle of thermal atomic layer deposition (ALD), in growth on one face of the film itself, so it says nothing of nucleation on another material. Its values are calculated, and use a measurement only where they say so. The precursor and the process may never have been tried, and volatility wasn't calculated. * marks an adsorbed species, (g) a gas and (s) a solid. Formulas show which atoms are joined, and no multiple bonds.", "caveat": "In rev-vdW-DF2's tests of this slab with Cl, CO and an adatom, a finer k-mesh than the energies' moved an energy of adsorption by up to 0.01 eV (0.5%), a wider cell (where the site was the same) by 0.01 eV (0.6%), and more held layers by 0.07 eV (3.3%), where the percentages are of those energies' mean size.", "series": ["Thermal ALD on Ru(0001) with CH3CH2I and then H2, in which the metal's precursor changes", "Thermal ALD on Ru(0001) from Ru(C6H6)(tmm), in which the co-reactant changes", "Thermal ALD from Ru(C6H6)(tmm) and CH3CH2I and then H2, in which the film or its face changes"], "conditions": "Ru(C6H6)(tmm) at 10 Pa for 2 s, then CH3CH2I at 100 Pa for 10 s, then H2 at 100 Pa for 10 s, each followed by 5 s in vacuum.", "method": {"slab": "The slab was cut from the crystal at rev-vdW-DF2's lattice (a = 2.711, c = 4.276 Å), and is 6.4 Å thick, with its lowest 50% of atoms held.", "dft": "Plane-wave PAW DFT in our DFT code. Each adsorbed fragment and each step was calculated alone on a slab about 11 to 14 Å wide. Learned potentials proposed poses and paths, and rev-vdW-DF2 gave the structures and the adsorbates' harmonic vibrations. r²SCAN+rVV10, optB88-vdW and RPBE are single points on those. optB88-vdW is close kin to rev-vdW-DF2, so their agreement shows little. RPBE has no dispersion, and can leave a molecule unbound on those structures, which acts as a false barrier to its landing, so its kinetics means little for bulky precursors.", "network": "The steps were listed by rule: the loss of each ligand, the scissions of small fragments, chosen transfers of H and of ligands, and the ways to volatile products. A step outside that list may be faster. A metal complex or silane that any of our cycles doses is taken only in the pose in which it lands, even where a step makes it on the face. Some have a form that is lower by 0.2 to about 2 eV, so such a step can be far too slow. A larger ligand breaks down only by the one or two routes that a rough search with the learned potential PET-MAD found easiest, and takes H in one order. That choice matters: for one Ru precursor, adding other cycles' carbon fragments cut the growth 7 to 600 times, and the precursor's own deposition thousands of times.", "rates": "Harmonic transition-state theory, on the adsorbates' own modes less a saddle's lowest, with those under 50 cm⁻¹ raised to that, and ideal gases with their full entropy. There's no tunnelling, and equivalent paths count once. Diffusion and a molecule's landing in its adsorbed state are assumed to have no barrier. An atom joins or leaves a solid, with no barrier, as a bare adatom. On a flat face a lone one usually lies well above the solid, so the last ligand may leave more easily at a real step or island. A metal atom can also do so with one of the face's O, as at a kink, and in a further run with one halogen. Either can give etching, which may or may not be real. Where DFT's layers of a compound film's own elements, or of Al or Zn, gather into islands, atoms also pass straight between those and the solids, which can speed etching as well as growth, though a step's values are a lone adatom's. Other atoms first have to leave theirs.", "simulation": "Our own mean-field rate equations, with 15 sites a nm² and nothing fitted to measurements, ran from the clean face for up to 100 cycles. Residues can go on building up for thousands, so even a growth that isn't marked as still changing may later fall, or stop. By-products never return, one with a metal, Si or B but no C or H leaves no faster than its vapour pressure in that functional allows (where it isn't also a reactant, and the calculated solids and 100 Pa of O2 can make it up; RPBE's is often many powers of ten above the others', and can give false etching), and the face keeps its structure. In a cycle, residues stay on top and block the face, and a solid that their chemical potentials favour is only noted. The precursor was also run by itself, on the steps that all its cycles on this face share, and once more with its metal's carbides, nitrides, oxides and phosphides free to grow and one atomic layer of the film within reach. Any carbon of its own can also become graphite, with no barrier, in a third such run, and in no other. In those three its own O, and its N except on a nitride, are crowded as its other fragments are. No other solid has a surface of its own, so the model can miss the growth of an oxide that ends a real window. The cycles ended sooner only where they repeated exactly, or were very slow to integrate. Any others are marked as still changing if their deposit varied by over 5% plus 0.005 atoms a nm² in the last 30, unless they swing. A swing's mean can depend on the time steps. Bare foreign adatoms that are under 1e-20 a site name no solid, unless the face also holds islands of them, or bare carbon chains.", "crowding": "A fragment's binding weakens as in DFT's layers of it, or of one with the same two or more atoms other than H, and steeply beyond the densest, which a small cell can make too sharp for a large ligand. Any other, and NH3, is raised by the layer's spreading pressure times its van der Waals footprint, and if it's volatile by at most its binding. Any attraction in DFT's layers is left out, unless single atoms gather into islands. A gas with a calculated vapour pressure counts as volatile above 1e-4 Pa, a sharp switch that can itself start or stop the growth. Only this cycle's own layers lend their curves, so another cycle on this face may crowd the same fragment differently. A molecule that may lie on top of the layer takes almost no room, so one that evaporates slowly can pile up past a layer. A metal complex's saddle is raised as its reactants are, and any other by the mean of its two sides. There are no hydrogen bonds between unlike species, so NH3 and H2O are hindered too much. In 5678 of our rev-vdW-DF2 calculations of a fragment or a saddle in a layer of another, made after this rule was chosen, the mean rise was 0.52 eV, and 0.80 eV by this rule, whose mean error was 0.50 eV (77% of the rises' mean size). 40% of those layers were of O, CO, Cl or F, and 75% on pure metals. A full layer can jam, since a step's products need their whole size in it, which can give a false lack of growth. Growth can be very sensitive to those sizes: making one residue 7% smaller cut one cycle's a hundredfold, and giving fragments that differ only in H their own sizes, in place of one, moved some onsets by over 200 K, in several functionals alike. The model also assumes that H crowds only H, that bare metal atoms crowd only each other, that a co-reactant's own O, N, halogen, Si, B, Al or Zn species crowd only each other (but for O beside a halide or oxide precursor), and that all the rest crowd each other. In DFT's layers those groups do crowd each other. The assumption stands in for a real layer's defects and for reactions on top of it, so the groups' amounts can add up to more than a real face holds. One further run has a single group. Where a layer was calculated in two cells, and its lone fragment binds more strongly in the wider one than in the narrower, that gain is left out, as is any smaller repulsion."}, "checks_against_measurements": ["This model missed our pass mark against published processes (70% of each outcome right, and temperatures within 50 K, better than guessing their median and 75% in order). So did an earlier version, whose cases guided its changes. It ran at its own doses, on flat faces, and is fitted to no case, but wasn't built blind to any. Growth counted, self-limited or not, at any temperature that the paper tried, unless one foreign solid stayed favoured. The figures are rev-vdW-DF2's. Its new cases are too few for a pass. Of 6 processes that grew the metal, it grew it in 3, but all of those are just old cases with one more dose. In 6 that grew an oxide or a nitride, it grew no metal, but nothing else either. For 7 precursors, its temperatures of decomposition were a mean 219 K from the published ones (42% of the absolute temperature; +162 K with its sign), or 120 K (23%; +40 K) if their carbon can become graphite, against 85 K for guessing their median. Many of the published ones are only upper bounds, and one is disputed. On the old cases, which are no test of the changes, it grew the metal in 19 of the 24 that did (RPBE in 4, and rev-vdW-DF2 in 2 if every adsorbate crowds every other), and wrongly in 3 of the 11 that didn't. It was off by 78 K (16%; +58 K) in 18 lowest reported temperatures of growth, against 47 K for guessing, and by 267 K (50%; +255 K) in 8 of decomposition, or 126 K (24%; +37 K) with graphite, against 86 K. Temperatures outside 50 to 650 °C count as those ends, and without graphite 9 of the 15 precursors didn't decompose below 650 °C. Most of the processes that grew the metal burn the ligands of Ru, Rh or Ir, and none confirms the model's growth from a chloride, or of a silicide or an aluminide.", "Against the tabulated enthalpies of 26 whole reactions of 12 precursors (halides, carbonyls and RuO₄), for each molecule of precursor, the mean absolute error was 1.57 eV (47% of the mean size) in rev-vdW-DF2, 1.59 (47%) in r²SCAN+rVV10, 1.94 (57%) in optB88-vdW and 1.76 (52%) in RPBE. Every one was too far uphill in every method, so the methods' spread doesn't show this error. VASP repeated three of them in all but RPBE, and was a further 0.05 to 0.36 eV uphill (2% to 13% of the error). In rev-vdW-DF2, 93 differences between them of over 0.3 eV (5.1 on average) were 15% off, and 95% had the right sign. So rev-vdW-DF2 missed our pass mark (0.5 eV and 15%). For 3 that burn two precursors' ligands, the mean absolute error was 5.53 eV (8.9% of the mean size) in rev-vdW-DF2, 4.46 (7.1%) in r²SCAN+rVV10, 5.67 (9.1%) in optB88-vdW and 4.88 (7.8%) in RPBE. So rev-vdW-DF2 missed our pass mark (the same).", "Against 15 barriers of small molecules on Ru, Rh, Ir and NiAl, derived from measurements (three are those of functionals that match molecular beams, one of them RPBE), the mean absolute error was 0.41 eV (46% of the mean size) in rev-vdW-DF2, 0.50 (55%) in r²SCAN+rVV10, 0.35 (39%) in optB88-vdW and 0.16 (18%) in RPBE. On average rev-vdW-DF2 put the 7 from the gas 0.56 eV (77%) too low, the 5 splittings on the surface 0.29 eV (31%) too low and the 3 recombinations 0.28 eV (22%) too high. In rev-vdW-DF2, 29 differences between them of over 0.2 eV (0.87 on average) were 58% off, and 86% had the right sign. So rev-vdW-DF2 missed our pass mark (0.2 eV and 25%, with differences under 50% off and 85% right in sign). RPBE met it. Trends between faces are barely tested. No measured case had a halogen, a precursor or a large ligand, or was on Mo or a silicide.", "Against 9 binding energies of H, O and small molecules on Ru, Rh and Ir, derived from measurements, the mean absolute error was 0.33 eV (29% of the mean size) in rev-vdW-DF2, 0.49 (43%) in r²SCAN+rVV10, 0.33 (29%) in optB88-vdW and 0.29 (25%) in RPBE. In rev-vdW-DF2, all of them were too strong. RPBE's error is mostly that of NH₃ and two alkanes, which it binds too weakly or not at all. In rev-vdW-DF2, 7 differences between them of over 0.2 eV (0.61 on average) were 25% off, and 100% had the right sign. So rev-vdW-DF2 missed our pass mark (0.2 eV and 25%, with differences under 50% off and 85% right in sign). Trends between faces are barely tested. No measured case had a halogen, a precursor or a large ligand, or was on Mo or a compound."], "this_network": {"fragments": 78, "steps": {"with a saddle": 88, "with an estimated top": 5, "dropped, since a fragment of theirs falls apart by itself": 2}, "layers": 9}, "how_steps_are_given": "Each functional's list is the reaction energy and the barrier (electronic, in eV), and log10 of the rate constant per second at 200, 300 and 400 °C. All are for the bare face, and count from reactants that lie apart, so crowding changes them. A rate is the constant times each reactant's coverage, and a landing's is for one site at its dose's pressure. The bonds and the prefactor are rev-vdW-DF2's, and the prefactor goes with the electronic barrier at 300 °C. The lists of fastest steps rank only scissions, chosen transfers and desorption, and not additions or most other reverse steps, which may be faster.", "cycle": {"simulation": "rev-vdW-DF2's at 325 °C", "outcome": "self-limited growth, with solid C favoured", "its last cycle's balance for each Ru atom, to two figures, without traces but with side reactions, which an endless supply of gas can make huge": "Ru(C6H6)(tmm)(g) + 0.26 CH3CH2I(g) + 2.9 H2(g) → Ru(s) + 0.85 C6H6(g) + 0.19 CH3CHCH2(g) + 1.7 C2H4(g) + 0.13 I2(g) + 1.5 CH4(g)", "route": "One closed route along that cycle's net flows, for one unit of Ru. Others run beside it, so its net reaction needn't be the balance. On balance this route takes up no CH3CH2I.", "net": {"reaction": "Ru(C6H6)(tmm)(g) + H2(g) → Ru(s) + C6H6(g) + 2 C2H4(g)", "electronic energy, and free energy at 200, 300 and 400 °C with each gas at 1 bar, in eV": {"rev-vdW-DF2": [-1.18, -2.03, -2.23, -2.42], "r²SCAN+rVV10": [-1.12, -1.97, -2.17, -2.36], "optB88-vdW": [-1.3, -2.15, -2.34, -2.53], "RPBE": [-1.54, -2.4, -2.59, -2.78]}, "agreement": "The functionals agree on the sign at 300 °C, where they differ by up to 0.42 eV, or 18% of its mean size.", "by_other_methods": {"about": "Enthalpy at 298 K, partly from measurement. The gases and the solid's free atoms are in each method, in Gaussians, with rev-vdW-DF2's vibrations. The atoms condense by their elements' measured enthalpies of sublimation (CRC Handbook, 2000), and a compound forms from its elements in rev-vdW-DF2. It has no spin–orbit coupling, whose lowering of a heavy atom would put deposition further downhill. No rate or simulation uses it. Against the tabulated enthalpies of 12 reductions of gaseous halides and oxides by H₂, the mean absolute error was 0.46 eV (20% of the mean size) in ωB97M-V, 0.55 (23%) in ωB97M(2) and 0.35 (15%) in CCSD(T). So ωB97M-V missed our pass mark (0.5 eV and 15%). On the 26 reactions by which the slabs' methods were checked, the mean absolute error was 0.72 eV (21% of the mean size) in ωB97M-V, 0.85 (25%) in ωB97M(2) and 0.32 (9.4%) in CCSD(T). On the 3 that burn ligands, the mean absolute error was 1.68 eV (2.7% of the mean size) in ωB97M-V, 1.68 (2.7%) in ωB97M(2) and 0.32 (2.1%) in CCSD(T) (on the 1 that gave a value). No scored case had Rh or Ir.", "enthalpy_at_25_°C_eV": {"CCSD(T)": -0.99, "ωB97M-V": -1.64, "ωB97M(2)": -0.62}}}, "doses": [{"dose": "Ru(C6H6)(tmm)", "sum": "Ru(C6H6)(tmm)(g) → Ru(s) + C6H6(g) + CH2CC* + 1/3 CCHC* + 11/6 H2(g)", "steps": [{"step": "Ru(C6H6)(tmm)(g) → Ru(C6H6)(tmm)*", "rev-vdW-DF2": [-1.74, 0.0, 3.7, 3.7, 3.6], "r²SCAN+rVV10": [-2.09, 0.0, 3.7, 3.7, 3.6], "optB88-vdW": [-1.64, 0.0, 3.7, 3.7, 3.6], "RPBE": [0.19, 0.19, -2.0, -1.5, -1.1]}, {"step": "Ru(C6H6)(tmm)* → Ru(CH2C(CH)CH2)(C6H6)* + H*", "rev-vdW-DF2": [-2.59, 0.62, 7.4, 8.3, 8.9], "r²SCAN+rVV10": [-2.74, 0.66, 7.0, 7.9, 8.6], "optB88-vdW": [-2.54, 0.66, 7.0, 7.9, 8.6], "RPBE": [-2.11, 0.4, 9.7, 10.2, 10.5], "bonds_at_the_saddle": "C–H 1.51 Å", "log10_prefactor": 13.7}, {"step": "Ru(CH2C(CH)CH2)(C6H6)* → Ru(C6H6)* + CH2C(CH)CH2*", "rev-vdW-DF2": [0.04, 0.33, 9.6, 10.2, 10.6], "r²SCAN+rVV10": [-0.04, 0.32, 9.6, 10.2, 10.6], "optB88-vdW": [0.05, 0.33, 9.6, 10.2, 10.6], "RPBE": [-0.12, 0.29, 10.0, 10.5, 10.9], "bonds_at_the_saddle": "Ru–C 2.75 Å", "log10_prefactor": 13.1}, {"step": "Ru(C6H6)* → Ru* + C6H6*", "note": "Its top is the highest of several saddles.", "rev-vdW-DF2": [-0.42, 0.63, 5.4, 6.4, 7.1], "r²SCAN+rVV10": [-0.5, 0.64, 5.3, 6.4, 7.1], "optB88-vdW": [-0.25, 0.75, 4.1, 5.3, 6.2], "RPBE": [0.34, 1.38, -2.7, -0.2, 1.5], "bonds_at_the_saddle": "Ru–C 2.63 Å", "log10_prefactor": 11.9}, {"step": "C6H6* → C6H6(g)", "rev-vdW-DF2": [2.45, 2.45, -9.6, -5.1, -1.9], "r²SCAN+rVV10": [2.83, 2.83, -13.7, -8.5, -4.8], "optB88-vdW": [2.2, 2.2, -7.0, -2.9, -0.1], "RPBE": [0.64, 0.64, 9.6, 10.8, 11.6], "log10_prefactor": 16.4}, {"step": "CH2C(CH)CH2* → CH2C(C)CH2* + H*", "rev-vdW-DF2": [-0.33, 0.27, 11.1, 11.5, 11.8], "r²SCAN+rVV10": [-0.38, 0.26, 11.2, 11.6, 11.8], "optB88-vdW": [-0.29, 0.3, 10.7, 11.2, 11.5], "RPBE": [-0.29, 0.3, 10.7, 11.2, 11.5], "bonds_at_the_saddle": "C–H 1.59 Å", "log10_prefactor": 13.8}, {"step": "CH2C(C)CH2* → CH2C(C)CH* + H*", "rev-vdW-DF2": [0.1, 0.64, 7.6, 8.6, 9.3], "r²SCAN+rVV10": [0.06, 0.63, 7.7, 8.7, 9.4], "optB88-vdW": [0.21, 0.74, 6.5, 7.7, 8.5], "RPBE": [0.19, 0.72, 6.8, 7.9, 8.7], "bonds_at_the_saddle": "C–H 1.65 Å", "log10_prefactor": 14.2}, {"step": "CH2C(C)CH* → CH2CC* + CH*", "times": "1/3", "rev-vdW-DF2": [-0.5, 0.8, 5.6, 7.0, 8.0], "r²SCAN+rVV10": [-0.6, 0.85, 5.0, 6.5, 7.6], "optB88-vdW": [-0.48, 0.77, 5.9, 7.2, 8.2], "RPBE": [-0.49, 0.66, 7.0, 8.2, 9.0], "bonds_at_the_saddle": "C–C 1.87 Å", "log10_prefactor": 14.0}, {"step": "CH2C(C)CH* → CH2C(C)C* + H*", "times": "2/3", "rev-vdW-DF2": [0.2, 0.74, 6.7, 7.8, 8.6], "r²SCAN+rVV10": [0.14, 0.72, 6.9, 8.0, 8.8], "optB88-vdW": [0.31, 0.85, 5.5, 6.8, 7.8], "RPBE": [0.33, 0.88, 5.2, 6.6, 7.6], "bonds_at_the_saddle": "C–H 1.65 Å", "log10_prefactor": 14.3}, {"step": "CH2C(C)C* → CH2CC* + C*", "times": "2/3", "rev-vdW-DF2": [-0.64, 0.5, 8.3, 9.3, 9.9], "r²SCAN+rVV10": [-0.77, 0.55, 7.8, 8.8, 9.5], "optB88-vdW": [-0.68, 0.42, 9.2, 10.0, 10.5], "RPBE": [-0.7, 0.29, 10.6, 11.1, 11.5], "bonds_at_the_saddle": "C–C 1.89 Å", "log10_prefactor": 13.7}, {"step": "CH* + C* → CHC*", "times": "1/3", "rev-vdW-DF2": [0.3, 1.35, -1.4, 1.1, 2.9], "r²SCAN+rVV10": [0.41, 1.48, -2.8, 0.0, 1.9], "optB88-vdW": [0.32, 1.36, -1.5, 1.1, 2.8], "RPBE": [0.26, 1.31, -0.9, 1.5, 3.2], "bonds_at_the_saddle": "C–C 2.12 Å", "log10_prefactor": 13.0}, {"step": "CHC* + C* → CCHC*", "times": "1/3", "rev-vdW-DF2": [0.33, 1.23, 0.0, 2.3, 3.9], "r²SCAN+rVV10": [0.47, 1.34, -1.1, 1.4, 3.1], "optB88-vdW": [0.3, 1.25, -0.1, 2.2, 3.8], "RPBE": [0.27, 1.23, 0.1, 2.3, 3.9], "bonds_at_the_saddle": "C–C 1.90 Å", "log10_prefactor": 13.1}, {"step": "2 H* → H2*, with no saddle by assumption", "times": "11/6", "note": "Many starts of H2* fell apart as they relaxed on the learned potential PET-MAD, so the simulation lets it split and rejoin with no saddle, beside any path that has one. DFT didn't test that.", "reaction_energy_eV": {"rev-vdW-DF2": 0.71, "r²SCAN+rVV10": 0.77, "optB88-vdW": 0.67, "RPBE": 0.66}}, {"step": "H2* → H2(g)", "times": "11/6", "rev-vdW-DF2": [0.52, 0.52, 9.1, 9.9, 10.5], "r²SCAN+rVV10": [0.69, 0.69, 7.3, 8.5, 9.3], "optB88-vdW": [0.44, 0.44, 9.9, 10.6, 11.1], "RPBE": [0.28, 0.28, 11.6, 12.0, 12.3], "log10_prefactor": 14.5}, {"step": "Ru* → Ru(s)", "reaction_energy_eV": {"rev-vdW-DF2": -1.34, "r²SCAN+rVV10": -1.37, "optB88-vdW": -1.26, "RPBE": -1.24}}]}, {"dose": "CH3CH2I", "sum": "CH2CC* → CCHC* + 1/2 H2(g)", "steps": [{"step": "CH2CC* → CH2C* + C*", "rev-vdW-DF2": [-0.57, 1.02, 2.2, 4.1, 5.4], "r²SCAN+rVV10": [-0.69, 1.01, 2.3, 4.1, 5.4], "optB88-vdW": [-0.57, 1.03, 2.1, 4.0, 5.3], "RPBE": [-0.53, 1.03, 2.1, 4.0, 5.3], "bonds_at_the_saddle": "C–C 2.02 Å", "log10_prefactor": 13.1}, {"step": "CH2C* → CHC* + H*", "rev-vdW-DF2": [-0.1, 0.81, 6.2, 7.5, 8.4], "r²SCAN+rVV10": [-0.18, 0.77, 6.6, 7.8, 8.7], "optB88-vdW": [0.03, 0.94, 4.8, 6.3, 7.4], "RPBE": [0.05, 0.93, 4.9, 6.4, 7.4], "bonds_at_the_saddle": "C–H 1.48 Å", "log10_prefactor": 14.6}, {"step": "CHC* + C* → CCHC*", "values": "as above"}, {"step": "2 H* → H2*, with no saddle by assumption", "times": "1/2", "values": "as above"}, {"step": "H2* → H2(g)", "times": "1/2", "values": "as above"}]}, {"dose": "H2", "sum": "4/3 CCHC* + 10/3 H2(g) → 2 C2H4(g)", "steps": [{"step": "CCHC* → CHC* + C*", "times": "4/3", "rev-vdW-DF2": [-0.33, 0.91, 4.3, 5.9, 7.1], "r²SCAN+rVV10": [-0.47, 0.86, 4.7, 6.3, 7.4], "optB88-vdW": [-0.3, 0.95, 3.9, 5.6, 6.8], "RPBE": [-0.27, 0.96, 3.7, 5.5, 6.7], "bonds_at_the_saddle": "C–C 1.90 Å", "log10_prefactor": 13.9}, {"step": "H2(g) → H2*", "times": "10/3", "rev-vdW-DF2": [-0.52, 0.0, 5.8, 5.7, 5.7], "r²SCAN+rVV10": [-0.69, 0.0, 5.8, 5.7, 5.7], "optB88-vdW": [-0.44, 0.0, 5.8, 5.7, 5.7], "RPBE": [-0.28, 0.0, 5.8, 5.7, 5.7]}, {"step": "H2* → 2 H*, with no saddle by assumption", "times": "10/3", "note": "Many starts of H2* fell apart as they relaxed on the learned potential PET-MAD, so the simulation lets it split and rejoin with no saddle, beside any path that has one. DFT didn't test that.", "reaction_energy_eV": {"rev-vdW-DF2": -0.71, "r²SCAN+rVV10": -0.77, "optB88-vdW": -0.67, "RPBE": -0.66}}, {"step": "C* + H* → CH*", "times": "2/3", "rev-vdW-DF2": [-0.05, 0.79, 4.9, 6.4, 7.5], "r²SCAN+rVV10": [0.04, 0.86, 4.2, 5.8, 7.0], "optB88-vdW": [-0.11, 0.79, 5.0, 6.4, 7.5], "RPBE": [-0.12, 0.78, 5.1, 6.6, 7.6], "bonds_at_the_saddle": "C–H 1.62 Å", "log10_prefactor": 13.4}, {"step": "CH* + C* → CHC*", "times": "2/3", "values": "as above"}, {"step": "CHC* + H* → CH2C*", "times": "2", "rev-vdW-DF2": [0.1, 0.9, 3.8, 5.4, 6.6], "r²SCAN+rVV10": [0.18, 0.94, 3.3, 5.1, 6.3], "optB88-vdW": [-0.03, 0.91, 3.7, 5.4, 6.6], "RPBE": [-0.05, 0.89, 3.9, 5.6, 6.8], "bonds_at_the_saddle": "C–H 1.48 Å", "log10_prefactor": 13.4}, {"step": "CH2C* + H* → CH2CH*", "times": "2", "rev-vdW-DF2": [0.52, 0.62, 6.5, 7.7, 8.5], "r²SCAN+rVV10": [0.57, 0.66, 6.1, 7.3, 8.2], "optB88-vdW": [0.5, 0.62, 6.5, 7.7, 8.5], "RPBE": [0.49, 0.6, 6.7, 7.8, 8.6], "bonds_at_the_saddle": "C–H 1.52 Å", "log10_prefactor": 13.1}, {"step": "CH2CH* + H* → C2H4*", "times": "2", "rev-vdW-DF2": [0.31, 0.59, 6.7, 7.9, 8.7], "r²SCAN+rVV10": [0.35, 0.62, 6.4, 7.6, 8.4], "optB88-vdW": [0.27, 0.59, 6.7, 7.9, 8.7], "RPBE": [0.28, 0.58, 6.8, 8.0, 8.7], "bonds_at_the_saddle": "C–H 1.57 Å", "log10_prefactor": 13.1}, {"step": "C2H4* → C2H4(g)", "times": "2", "rev-vdW-DF2": [1.45, 1.45, 1.4, 4.1, 6.0], "r²SCAN+rVV10": [1.72, 1.72, -1.5, 1.7, 3.9], "optB88-vdW": [1.28, 1.28, 3.3, 5.6, 7.3], "RPBE": [0.53, 0.53, 11.2, 12.2, 12.9], "log10_prefactor": 16.9}]}]}, "competing_reactions": {"fastest_steps_of_each_reactant_and_ligand": {"Ru(C6H6)(tmm)*": [{"step": "Ru(C6H6)(tmm)* → Ru(CH2C(CH)CH2)(C6H6)* + H*", "values": "as above"}, {"step": "Ru(C6H6)(tmm)* → Ru(cyclo[CCHCHCHCHCH])(tmm)* + H*", "rev-vdW-DF2": [-3.18, 0.7, 6.6, 7.6, 8.3], "r²SCAN+rVV10": [-3.56, 0.69, 6.6, 7.7, 8.4], "optB88-vdW": [-2.86, 0.78, 5.7, 6.9, 7.7], "RPBE": [-1.95, 0.75, 6.0, 7.2, 8.0], "bonds_at_the_saddle": "C–H 1.60 Å", "log10_prefactor": 13.7}, {"step": "Ru(C6H6)(tmm)* → Ru(tmm)* + C6H6*", "note": "Its top isn't a converged saddle, but is held where a learned potential's was.", "rev-vdW-DF2": [-2.85, -0.3, 1.8, 3.3], "r²SCAN+rVV10": [-3.17, 1.17, 0.1, 2.2, 3.6], "optB88-vdW": [-2.63, 1.16, 0.2, 2.2, 3.6], "RPBE": [-1.77, 1.18, 0.0, 2.0, 3.5], "log10_prefactor": 12.4}, {"step": "Ru(C6H6)(tmm)* → Ru(C6H6)(tmm)(g)", "rev-vdW-DF2": [1.74, 1.74, -1.8, 1.4, 3.5], "r²SCAN+rVV10": [2.09, 2.09, -5.6, -1.8, 0.9], "optB88-vdW": [1.64, 1.64, -0.8, 2.2, 4.3], "RPBE": [-0.19, 0.0, 13.0, 13.1, 13.1], "log10_prefactor": 16.6}], "CH3CH2I*": [{"step": "CH3CH2I* → C2H5* + I*", "note": "In DFT further bonds parted beyond its top.", "rev-vdW-DF2": [-1.63, 0.1, 12.6, 12.7, 12.8], "r²SCAN+rVV10": [-1.84, 0.13, 12.3, 12.5, 12.6], "optB88-vdW": [-1.51, 0.11, 12.5, 12.7, 12.7], "RPBE": [-1.32, 0.16, 12.0, 12.2, 12.4], "bonds_at_the_saddle": "C–I 2.59 Å", "log10_prefactor": 13.6}, {"step": "CH3CH2I* → C2H4* + H* + I*", "note": "In DFT further bonds parted beyond its top. No minimum was found for CH2CH2I*, whose pieces stand for it.", "rev-vdW-DF2": [-2.09, 0.1, 12.6, 12.7, 12.8], "r²SCAN+rVV10": [-2.39, 0.13, 12.3, 12.5, 12.6], "optB88-vdW": [-1.86, 0.11, 12.5, 12.6, 12.7], "RPBE": [-1.54, 0.17, 12.0, 12.2, 12.3], "bonds_at_the_saddle": "C–H 1.17 Å", "log10_prefactor": 13.6}, {"step": "CH3CH2I* → CH3CH2I(g)", "rev-vdW-DF2": [1.43, 1.43, 1.5, 4.0, 5.7], "r²SCAN+rVV10": [1.64, 1.64, -0.8, 2.1, 4.1], "optB88-vdW": [1.4, 1.4, 1.8, 4.3, 6.0], "RPBE": [0.44, 0.44, 12.0, 12.7, 13.1], "log10_prefactor": 16.6}], "H2*": [{"step": "H2* → 2 H*", "rev-vdW-DF2": [-0.71, 0.04, 13.0, 13.1, 13.1], "r²SCAN+rVV10": [-0.77, 0.02, 13.0, 13.1, 13.1], "optB88-vdW": [-0.67, 0.05, 13.0, 13.1, 13.1], "RPBE": [-0.66, 0.04, 13.0, 13.1, 13.1], "bonds_at_the_saddle": "H–H 1.18 Å", "log10_prefactor": 13.4}, {"step": "H2* → H2(g)", "values": "as above"}], "tmm*": [{"step": "tmm* → CH2C(CH)CH2* + H*", "rev-vdW-DF2": [0.2, 0.77, 6.4, 7.6, 8.4], "r²SCAN+rVV10": [0.14, 0.75, 6.6, 7.7, 8.5], "optB88-vdW": [0.34, 0.91, 5.0, 6.4, 7.4], "RPBE": [0.33, 0.88, 5.2, 6.6, 7.6], "bonds_at_the_saddle": "C–H 1.60 Å", "log10_prefactor": 14.4}], "C6H6*": [{"step": "C6H6* → cyclo[CCHCHCHCHCH]* + H*", "rev-vdW-DF2": [0.28, 0.84, 5.3, 6.6, 7.6], "r²SCAN+rVV10": [0.26, 0.86, 5.0, 6.4, 7.4], "optB88-vdW": [0.35, 0.9, 4.6, 6.1, 7.1], "RPBE": [0.34, 0.89, 4.7, 6.2, 7.2], "bonds_at_the_saddle": "C–H 1.66 Å", "log10_prefactor": 14.0}, {"step": "C6H6* → C6H6(g)", "values": "as above"}]}, "the_precursor_alone": {"about": "One dose and purge of the precursor on the clean face at 400 °C, in rev-vdW-DF2's simulation.", "gases_given_off_less_taken_up_per_nm2": {"H2(g)": 7.4, "Ru(C6H6)(tmm)(g)": -2.1, "C6H6(g)": 0.92}, "left_on_each_nm2": {"CCHC*": 5.3}, "one_of_its_routes": "Ru(C6H6)(tmm)(g) → Ru(s) + C6H6(g) + 4/3 CCHC* + 7/3 H2(g)", "steps": [{"step": "Ru(C6H6)(tmm)(g) → Ru(C6H6)(tmm)*", "values": "as above"}, {"step": "Ru(C6H6)(tmm)* → Ru(CH2C(CH)CH2)(C6H6)* + H*", "values": "as above"}, {"step": "Ru(CH2C(CH)CH2)(C6H6)* → Ru(C6H6)* + CH2C(CH)CH2*", "values": "as above"}, {"step": "Ru(C6H6)* → Ru* + C6H6*", "values": "as above"}, {"step": "C6H6* → C6H6(g)", "values": "as above"}, {"step": "CH2C(CH)CH2* → CH2C(C)CH2* + H*", "values": "as above"}, {"step": "CH2C(C)CH2* → CH2C(C)CH* + H*", "values": "as above"}, {"step": "CH2C(C)CH* → CH2CC* + CH*", "times": "1/3", "values": "as above"}, {"step": "CH2C(C)CH* → CH2C(C)C* + H*", "times": "2/3", "values": "as above"}, {"step": "CH2C(C)C* → CH2CC* + C*", "times": "2/3", "values": "as above"}, {"step": "CH2CC* → CH2C* + C*", "values": "as above"}, {"step": "CH2C* → CHC* + H*", "values": "as above"}, {"step": "CH* + C* → CHC*", "times": "1/3", "values": "as above"}, {"step": "CHC* + C* → CCHC*", "times": "4/3", "values": "as above"}, {"step": "2 H* → H2*, with no saddle by assumption", "times": "7/3", "values": "as above"}, {"step": "H2* → H2(g)", "times": "7/3", "values": "as above"}, {"step": "Ru* → Ru(s)", "values": "as above"}]}, "by_thermodynamics": {"about": "Each reactant's most favourable overall reaction by itself or with the film, whatever its rate, among the calculated solids and this network's gases, by rev-vdW-DF2's free energy at 300 °C.", "Ru(C6H6)(tmm)": {"reaction": "Ru(C6H6)(tmm)(g) → Ru(s) + 7 C(s) + 3 CH4(g)", "electronic energy, and free energy at 200, 300 and 400 °C with each gas at 1 bar, in eV": {"rev-vdW-DF2": [-5.36, -6.56, -6.78, -6.99], "r²SCAN+rVV10": [-5.51, -6.7, -6.93, -7.14], "optB88-vdW": [-5.46, -6.66, -6.89, -7.1], "RPBE": [-4.43, -5.63, -5.85, -6.06]}, "agreement": "The functionals agree on the sign at 300 °C, where they differ by up to 1.08 eV, or 16% of its mean size."}, "CH3CH2I": {"reaction": "CH3CH2I(g) → C(s) + CH4(g) + HI(g)", "electronic energy, and free energy at 200, 300 and 400 °C with each gas at 1 bar, in eV": {"rev-vdW-DF2": [-0.24, -0.93, -1.03, -1.14], "r²SCAN+rVV10": [-0.23, -0.91, -1.02, -1.12], "optB88-vdW": [-0.24, -0.92, -1.03, -1.14], "RPBE": [-0.18, -0.86, -0.97, -1.08]}, "agreement": "The functionals agree on the sign at 300 °C, where they differ by up to 0.06 eV, or 6% of its mean size."}, "H2": "none"}, "decomposition_in_the_gas": {"method": "Single points in Gaussian bases in our DFT code, on PBE0-D3(BJ) structures, for the single steps that a search with the learned potential OrbMol-v2 found likeliest. Saddles have transition-state theory's rates, and bonds that break without one a ceiling, from rejoining at every collision. The rates are for 10 Pa of the vapour in 100 Pa of N2, and are forward ones alone, so less is lost where the products rejoin. Surfaces, chains and routes of several steps aren't counted, and can be far faster. Against 5 measured rates of silanes' and aluminium alkyls' eliminations at high pressure, the rates were off by a mean factor of 18.1 in ωB97M-V, 19.8 in PBE0-D3(BJ) and 86.0 in r²SCAN-D4. As free-energy barriers, in ωB97M-V, 8 differences between them of over 0.2 eV (0.68 on average) were 29% off, and 100% had the right sign. So ωB97M-V missed our pass mark (tenfold, with differences under 50% off and 85% right in sign). No transition metal's rate was checked, nor the slowing at low pressure. These rates aren't in the simulation.", "Ru(C6H6)(tmm)": {"fastest_at_400_°C": "Ru(C6H6)(tmm) → Ru(tmm) + C6H6", "doubts": ["Some of these results are doubtful; see the notes after them."], "log10 of a ceiling on the calculated channels' forward rate per second at 200, 300 and 400 °C": {"ωB97M-V": [-11.8, -6.5, -2.8], "PBE0-D3(BJ)": [-12.4, -7.0, -3.2], "r²SCAN-D4": [-13.9, -8.2, -4.2], "ωB97M(2)": [-18.7, -12.2, -7.6], "CCSD(T)": [-16.1, -10.0, -5.8]}, "notes_on_the_results": {"doubts": ["ωB97M-V's energy of Ru(C6H6)(tmm) → Ru(tmm) + C6H6 is 39 kJ/mol below CCSD(T)'s 324 (both electronic), so the main value is unsure.", "The energy of Ru(C6H6)(tmm) → Ru(tmm) + C6H6 by ωB97M(2) lies 44 kJ/mol outside the other functionals' 285 to 304 (all electronic). Either side may be wrong."]}}, "CH3CH2I": {"fastest_at_400_°C": "CH3CH2I → C2H5 + I", "log10 of a ceiling on the calculated channels' forward rate per second at 200, 300 and 400 °C": {"ωB97M-V": [-9.1, -5.1, -2.4], "PBE0-D3(BJ)": [-9.4, -5.3, -2.5], "r²SCAN-D4": [-8.0, -4.2, -1.5], "ωB97M(2)": [-10.2, -6.0, -3.1], "CCSD(T)": [-10.0, -5.8, -3.0]}}, "H2": {"fastest_at_400_°C": "H2 → 2 H", "log10 of a ceiling on the calculated channels' forward rate per second at 200, 300 and 400 °C": {"ωB97M-V": [-39.8, -31.6, -25.8], "PBE0-D3(BJ)": [-38.0, -30.1, -24.5], "r²SCAN-D4": [-39.4, -31.3, -25.6], "ωB97M(2)": [-39.8, -31.6, -25.8], "CCSD(T)": [-40.2, -31.9, -26.1]}}}}, "simulated_growth": {"about": "Simulated every 25 °C. Growth is the metal's atoms a nm² in the last cycle, and counts from 0.15. It's unlimited, as in chemical vapour deposition, if it's over 30 or if a dose of the precursor by itself still deposits over a quarter as much after 200 to 1,900 s of it, on the shared steps, which lack any traps or routes that this cycle's add. That deposit may then still be changing, by tenfold or more. What one reactant deposits otherwise is named at about that share, and etching is a net loss of the metal. Such rates assume an endless supply of gas. Self-limited growth needn't be saturated, since the cycle may clear the residues that stop a reactant by itself. A window is where growth is self-limited, the metal's share of the deposit is within 9 at.% of the film's, the precursor doesn't go on depositing with its residues, and no foreign solid is named. One is named only if it's favoured at the end of every dose (in unlimited growth, of the precursor's), among the elements and the incomplete set of compounds, nearly all binary, that were calculated. The face also has to hold over one atom a nm² of each of its foreign elements, even if only in whole ligands, so a solid may be favoured within a window too. Of several, the one that gains most for each of its atoms is named, though another may be more stable. All four functionals put every checked deposition from a halide, a carbonyl or RuO4 too far uphill, by about half of its enthalpy's mean size, so a lack of growth, or etching, may be false even where they agree.", "doubt": "The precursor's carbon has no sink in the model's main runs, so any that stays shuts the face, and limits the growth by assumption. A lack of deposition by the precursor alone, or a window's upper end, is therefore no sign that it's stable. In the other limit, if its carbon can also become graphite with no barrier, which may be too easy, the precursor alone first goes on depositing at 275 °C in rev-vdW-DF2. Only bare C atoms and chains become graphite, so any other fragments can jam the face, and delay that by over 100 K. ", "rev-vdW-DF2": {"outcomes": {"50 to 125 °C": "no growth of Ru, with solid C favoured", "150 °C": "self-limited growth, with solid C favoured", "175 to 225 °C": "no growth of Ru, with solid C favoured", "250 to 650 °C": "self-limited growth, with solid C favoured"}, "°C": [100, 150, 200, 250, 300, 350, 400], "Ru in a cycle": [0.0095, 0.17, 0.015, 0.91, 1.3], "Ru from the precursor alone, with no sink for its carbon": [0, 0, 0, 0, 0, 0, 0], "Ru from the precursor alone, if its residues can form solids, and its carbon graphite, with no barrier": [0, 0, 0.0085, 0, 5.3, 26, 970], "still_changing_in_the_last_cycle": "150 to 225 °C", "earlier_cycles_that_did_grow_where_the_last_doesn't,_if_ten_or_more": {"75 °C": 25, "100 °C": 24, "125 °C": 46, "200 °C": 26, "225 °C": 23}, "C left in broken ligands by its first dose": [14, 14, 14, 15, 15, 16, 16], "at_125_°C_where_the_cycles_give_no_growth": {"left_on_each_nm2": {"I*": 6.9, "CCHC*": 3.2, "H*": 2.1, "CH*": 1.3}, "most_limiting_step": "None was confirmed. Making Ru(C6H6)(tmm)* → Ru(CH2C(CH)CH2)(C6H6)* + H* ten times faster both ways raises the growth a few cycles later from 0.016 to 0.057, the most of 18 tried that pile up no residue, but that gain fades. Over the last 20 of 200 more cycles the mean growth is 0.014 with that haste, and 0.01 without. No other step was followed so long."}}, "r²SCAN+rVV10": {"outcomes": {"50 to 225 °C": "no growth of Ru, with solid C favoured", "250 to 300 °C": "self-limited growth, with solid C favoured", "325 to 650 °C": "self-limited growth"}, "°C": [100, 150, 200, 250, 300, 350, 400], "Ru in a cycle": [0.0056, 0.086, 0.14, 0.27, 2.5, 2.9, 2.8], "Ru from the precursor alone, with no sink for its carbon": [0, 0, 0, 0, 0, 0, 0], "Ru from the precursor alone, if its residues can form solids, and its carbon graphite, with no barrier": [0, 0, 0, 2.9, 4.7, 5.8, 29], "still_changing_in_the_last_cycle": "50 °C", "C left in broken ligands by its first dose": [13, 12, 12, 14, 15, 15, 16], "at_225_°C_where_the_cycles_give_no_growth": {"left_on_each_nm2": {"I*": 6.9, "CCHC*": 2.9, "H*": 0.57}, "most_limiting_step": "CH3* + H* → CH4*, in the dose and purge of H2. Its barrier on the bare face is 1.28 eV. Made ten times faster both ways, it raises the growth a few cycles later from 0.12 to 1.1, the most of 24 tried that pile up no residue. Over the last 20 of 200 more cycles the mean growth is 1.1 with that haste, and 0.12 without."}}, "optB88-vdW": {"outcomes": {"50 to 125 °C": "no growth of Ru, with solid C favoured", "150 °C": "self-limited growth, with solid C favoured", "175 to 200 °C": "no growth of Ru, with solid C favoured", "225 to 650 °C": "self-limited growth, with solid C favoured"}, "°C": [100, 150, 200, 250, 300, 350, 400], "Ru in a cycle": [0.038, 0.2, 0.011, 1.1, 1.4, 1.7, 2.0], "Ru from the precursor alone, with no sink for its carbon": [0, 0, 0, 0, 0, 0, 0], "Ru from the precursor alone, if its residues can form solids, and its carbon graphite, with no barrier": [0, 0, 0, 0, 5.0, 80, 2200], "still_changing_in_the_last_cycle": "100 to 175 °C", "earlier_cycles_that_did_grow_where_the_last_doesn't,_if_ten_or_more": {"50 °C": 26, "75 °C": 23, "100 °C": 27, "125 °C": 40, "175 °C": 22, "200 °C": 27}, "C left in broken ligands by its first dose": [15, 14, 15, 15, 15, 16, 16], "at_125_°C_where_the_cycles_give_no_growth": {"left_on_each_nm2": {"I*": 6.9, "CCHC*": 3.4, "CH*": 0.81, "CCHCHCCHC*": 0.66}, "most_limiting_step": "CH3* + H* → CH4*, in the dose and purge of H2. Its barrier on the bare face is 1.06 eV. Made ten times faster both ways, it raises the growth a few cycles later from 0.026 to 0.11, the most of 21 tried that pile up no residue. Over the last 20 of 200 more cycles the mean growth is 0.065 with that haste, and 0.011 without."}}, "RPBE": {"outcomes": {"50 to 625 °C": "no growth of Ru, with solid C favoured", "650 °C": "no growth of Ru"}, "°C": [100, 150, 200, 250, 300, 350, 400], "Ru in a cycle": [0, 0, 0, 0, 0, 0, 0], "Ru from the precursor alone, with no sink for its carbon": [0, 0, 0, 0, 0, 0, 0], "Ru from the precursor alone, if its residues can form solids, and its carbon graphite, with no barrier": [0, 0, 0, 0, 0, 0, 0], "C left in broken ligands by its first dose": [0, 0, 0, 0, 0.012, 0.025, 0.049], "at_400_°C_where_the_cycles_give_no_growth": {"left_on_each_nm2": {"I*": 4.4, "C*": 2.9}, "most_limiting_step": "Ru(C6H6)(tmm)* → Ru(CH2C(CH)CH2)(C6H6)* + H*, in the dose and purge of Ru(C6H6)(tmm). Its barrier on the bare face is 0.40 eV. Made ten times faster both ways, it raises the growth a few cycles later from 0.0021 to 0.021, the most of 42 tried that pile up no residue. Over the last 20 of 200 more cycles the mean growth is 0.021 with that haste, and 0.0021 without."}}, "rev-vdW-DF2, if every adsorbate crowds every other": {"50 to 375 °C": "no growth of Ru, with solid C favoured", "400 to 650 °C": "self-limited growth, with solid C favoured"}, "rev-vdW-DF2, if a metal atom can join or leave the film with one halogen, as at a kink": {"50 to 125 °C": "no growth of Ru, with solid C favoured", "150 °C": "self-limited growth, with solid C favoured", "175 to 225 °C": "no growth of Ru, with solid C favoured", "250 to 650 °C": "self-limited growth, with solid C favoured"}}, "one_simulated_cycle": {"about": "Cycle 5 of rev-vdW-DF2's simulation at 325 °C, on each nm². Only the largest amounts are given.", "doses": [{"dose": "Ru(C6H6)(tmm)", "gases_given_off_less_taken_up": {"H2(g)": 2.4, "C6H6(g)": 1.1}, "left_after_its_purge": {"I*": 6.9, "CCHC*": 4.1, "CH2CC*": 1.1}}, {"dose": "CH3CH2I", "gases_given_off_less_taken_up": {"H2(g)": 0.59, "CH3CH2I(g)": -0.33, "C2H4(g)": 0.3, "I2(g)": 0.16}, "left_after_its_purge": {"I*": 6.9, "CCHC*": 4.9, "CH2CC*": 0.28}}, {"dose": "H2", "gases_given_off_less_taken_up": {"H2(g)": -6.5, "CH4(g)": 1.9, "C2H4(g)": 1.8, "CH3CHCH2(g)": 0.23}, "left_after_its_purge": {"I*": 6.9, "CCHC*": 2.4, "C*": 2.1, "C2*": 0.061}}]}, "simulated_window_up_to_400_°C": {"rev-vdW-DF2": "none", "r²SCAN+rVV10": "325 to 400 °C", "optB88-vdW": "none", "RPBE": "none", "agreement": "The functionals disagree on whether there is one.", "rev-vdW-DF2, if every adsorbate crowds every other": "none", "rev-vdW-DF2, if a metal atom can join or leave the film with one halogen, as at a kink": "none", "what the precursor's own deposition leaves of each window if its carbon can also become graphite with no barrier": {"r²SCAN+rVV10": "none"}, "self-limited growth, without the window's other conditions": {"rev-vdW-DF2": "150 and 250 to 400 °C", "r²SCAN+rVV10": "250 to 400 °C", "optB88-vdW": "150 and 225 to 400 °C", "RPBE": "none"}}}